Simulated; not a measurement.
{"formula": "TiNiRuZn", "space_group": "Pmmm", "property": "Bader charges", "method": {"name": "r²SCAN, with Bader's analysis of the density", "program": "our DFT code", "known_error": "In our tests on over 100 crystals, our DFT code's and VASP's mean charges of an element differed by 0.01 e in the median, and by about 0.3 e at most, in perchlorates, where our DFT code's match a calculation with all the electrons."}, "notes": ["A Bader charge is not an oxidation state: in a salt it's usually smaller, and in an alloy it also counts how the atoms share the space.", "Our own script averages the atoms' charges, and gives any maximum of the density on a bond between two like atoms of a non-metal or metalloid to those atoms.", "Electrons between the atoms, as in an electride, count as an atom's unless the density has a maximum there."], "structure": {"cell": {"a": 3.205, "b": 3.924, "c": 4.135}, "sites": [["Ti", "1a", 0, 0, 0], ["Ni", "1d", 0.5, 0, 0.5], ["Ru", "1f", 0.5, 0.5, 0], ["Zn", "1g", 0, 0.5, 0.5]], "relaxed_in": "r²SCAN", "starting_structure": "a calculated one from the Alexandria database"}, "values": {"mean_charges_e": {"Ti": 1.42, "Ni": -0.56, "Ru": -0.95, "Zn": 0.09}, "mean_basin_volumes_Å3": {"Ti": 9.1, "Ni": 13.6, "Ru": 17.6, "Zn": 11.8}}, "ground_state": {"method": "r²SCAN", "program": "our DFT code", "energy_above_hull_meV_per_atom": 78, "magnetic_order": "none"}, "run_times": {"this_property": ["Our DFT code, r²SCAN single point with Bader charges (4 atoms, 3,960 k-points): 66 s on 4 vCPUs (Intel Xeon)."]}}